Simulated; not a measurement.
{"formula": "Lu3Cu4Si4", "space_group": "Immm", "property": "surface energy and work function", "of": {"face": "(0 0 1)", "terminations": ["half a plane of Lu, with 2 Cu at 0.56 Å beneath it as cut", "half a plane of Lu, with LuSi2 at 1.72 Å beneath it as cut"]}, "method": {"name": "r²SCAN on a slab", "program": "dft", "known_error": "In our r²SCAN tests, work functions were 0.2 eV too low on average and up to 0.7 (37 faces of 16 crystals), and five elements' mean surface energies within 21% of measurement; compounds' are untested."}, "notes": ["The surface stress is rough: in our test on one face of a metal, it went from 0.8 to 1.9 N/m with the mesh and the thickness.", "The cut leaves half of one plane on each side, and a face that ends in a whole plane can have very different values.", "The cut breaks 26.9 Lu–Cu (2.89 to 3.28 Å), 15.4 Lu–Si (2.89 to 2.91 Å), 7.7 Cu–Si (2.41 Å) and 1.9 Lu–Lu (3.43 Å) bonds per nm², for the two new faces together.", "The slab's two sides differ, so its energy and stress are their means, and any pair of numbers is in the order of the terminations.", "The slab is bare and stoichiometric. A learned potential (PET-OMat) chose its cut and starting positions, from which r²SCAN relaxed it, with its middle held. A reconstruction may have been missed, and no other thickness was tried."], "structure": {"cell": {"a": 4.036, "b": 6.45, "c": 13.369}, "sites": [["Lu", "2a", 0, 0, 0], ["Lu", "4j", 0.5, 0, 0.3716], ["Cu", "8l", 0, 0.3081, 0.3297], ["Si", "4h", 0, 0.1866, 0.5], ["Si", "4i", 0, 0, 0.2165]], "relaxed_in": "r²SCAN", "starting_structure": "a calculated one from the Materials Project", "slab": {"atoms": 44, "thickness_A": 13.4, "surface_cell": {"a": 7.61, "b": 7.61, "gamma": 64.1}}}, "values": {"mean_surface_energy_J_per_m2": 1.74, "work_function_eV": [3.42, 2.7], "mean_tensile_surface_stress_averaged_over_directions_N_per_m": 1.0, "outer_atoms_move_out_from_slab_middle_A": [{"Lu": -0.16}, {"Lu": -0.2}]}, "ground_state": {"method": "r²SCAN", "program": "dft", "energy_above_hull_meV_per_atom": 0, "magnetic_order": "none"}, "notes_on_the_results": {"notes": ["Another cut of this face gives 1.79 J/m², as the mean of its two sides."]}, "run_times": {"this_property": ["The learned potential PET-OMat, first guess at the structure, which DFT may not use (11 atoms): 11 s on 4 vCPUs (AMD EPYC).", "The learned potential PET-OMat, screening and relaxations of candidate slabs, 3 runs (at most 112 atoms): from 36 s (1 face) to 4.6 min (13 faces) on 16 vCPUs (AMD EPYC), summing to 6.2 min.", "r²SCAN relaxation in a fixed cell, 4 runs (cell with vacuum): from 34 s (22 atoms, 54 k-points, 5 steps) to 97 s (55 atoms, 20 k-points, 4 steps) on 16 vCPUs (AMD EPYC), summing to 4.2 min.", "r²SCAN single point, 8 runs: from 41 s (11 atoms, 1,260 k-points) to 2.4 min (55 atoms, 48 k-points, cell with vacuum) on 16 vCPUs (AMD EPYC), summing to 9.6 min.", "Together these used 5.3 vCPU-hours.", "These runs were for 4 cuts of its faces together."]}}